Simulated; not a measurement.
{"formula": "LiBO2", "space_group": "P2_1/c", "property": "spin–orbit splittings at the band edges", "method": {"name": "r²SCAN with spin–orbit coupling", "program": "dft", "known_error": "In our tests on 11 semiconductors with no atom heavier than tellurium, r²SCAN's split-off energies were typically 5% under the measured ones (in Carrier and Wei, arXiv:cond-mat/0403409), while its gaps are usually too narrow, and its spin splittings have had only one test against measurement (Sakano et al., arXiv:1205.3005)."}, "notes": ["The bands, and so the gap, were made self-consistent with spin–orbit coupling, with no atom moved.", "The crystal has an inversion, which with time reversal keeps every level twofold, so no band's spins are split.", "The remaining notes are on the crystal's structure and ground state.", "A real form can lie above another if it is made at high pressure or temperature. DFT can also misrank two forms, as r²SCAN puts rutile above anatase, and hcp Co above bcc.", "The gap in r²SCAN is typically 20 to 30% too narrow, by our tests."], "structure": {"cell": {"a": 5.819, "b": 4.354, "c": 6.412, "beta": 114.88}, "sites": [["Li", "4e", 0.0654, 0.2123, 0.1546], ["B", "4e", 0.3751, 0.6756, 0.2271], ["O", "4e", 0.144, 0.724, 0.6819], ["O", "4e", 0.415, 0.1441, 0.7411]], "relaxed_in": "r²SCAN", "starting_structure": "a measured one from the Crystallography Open Database"}, "values": {"r²SCAN_gap_without_the_coupling_eV": 6.26, "r²SCAN_gap_with_the_coupling_eV": 6.26, "valence_top_at": "Γ", "conduction_bottom_at": "Γ", "valence_spin_splitting_meV": 0, "valence_spin_splitting_coefficient_α_eV_Å": 0, "conduction_spin_splitting_meV": 0, "conduction_spin_splitting_coefficient_α_eV_Å": 0}, "measured": ["Measured: optical gap 7.56 eV (vacuum-UV transmission cutoff)."], "ground_state": {"method": "r²SCAN", "program": "dft", "energy_above_hull_meV_per_atom": 16, "magnetic_order": "none"}, "notes_on_the_results": {"notes": ["Without the coupling, neither edge is a threefold level that lies clear of the other bands, so no split-off energy is given.", "The remaining notes are on the crystal's structure and ground state.", "The crystal lies 16 meV per atom above another structure of this formula, a measured one (COD 9009881) in space group I-42d."]}, "run_times": {"this_property": ["r²SCAN+SOC single point with band energies (16 atoms, 72 k-points, with a search for the band edges over many further k-points): 6 s on 16 vCPUs (AMD EPYC)."]}}